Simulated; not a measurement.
{"formula": "Ca3Hf3WN8", "space_group": "R-3m", "property": "Bader charges", "method": {"name": "r²SCAN, with Bader's analysis of the density", "program": "our DFT code", "known_error": "In our tests on over 100 crystals, our DFT code's and VASP's mean charges of an element differed by 0.01 e in the median, and by about 0.3 e at most, in perchlorates, where our DFT code's match a calculation with all the electrons."}, "notes": ["Sites are numbered by element in the order of the structure's list, and are given only where an element's atoms differ by 0.05 e or more.", "A Bader charge is not an oxidation state: in a salt it's usually smaller, and in an alloy it also counts how the atoms share the space.", "Our own script averages the atoms' charges, and gives any maximum of the density on a bond between two like atoms of a non-metal or metalloid to those atoms.", "The values leave out spin–orbit coupling."], "structure": {"cell": {"a": 6.41, "c": 16.836}, "sites": [["Ca", "9d", 0.5, 0, 0.5], ["Hf", "9e", 0.5, 0, 0], ["W", "3a", 0, 0, 0], ["N", "6c", 0, 0, 0.2627], ["N", "18h", 0.1557, 0.8443, 0.0663]], "relaxed_in": "r²SCAN", "starting_structure": "a calculated one from the Alexandria database"}, "values": {"mean_charges_e": {"Ca": 1.47, "Hf": 2.4, "W": 2.58, "N": -1.77}, "charges_of_unlike_sites_e": {"N1": -1.89, "N2": -1.73}, "mean_basin_volumes_Å3": {"Ca": 11.8, "Hf": 10.7, "W": 9.7, "N": 15.3}}, "ground_state": {"method": "r²SCAN", "program": "our DFT code", "energy_above_hull_meV_per_atom": 51, "magnetic_order": "none"}, "notes_on_the_results": {"notes": ["The remaining notes are on the crystal's structure and ground state.", "At its size, the gap in r²SCAN is typically 20 to 40% too narrow, by our tests, and can be under half the real one."]}, "run_times": {"this_property": ["Our DFT code, r²SCAN single point with Bader charges (15 atoms, 6×6×6 k-mesh): 38 s on 4 vCPUs (AMD EPYC)."]}}